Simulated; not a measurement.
{"formula": "HgSe", "space_group": "F-43m", "property": "relaxed structure and ground state", "method": {"name": "r²SCAN0", "program": "dft", "in_general": "The crystal is relaxed with density functional theory in a plane-wave PAW code, using r²SCAN0, a hybrid of r²SCAN with a quarter of exact exchange, with spin. DFT starts from a learned potential's guess (PET-MAD or PET-OMat) where that lies near the starting structure, and from the starting structure too where the guess goes far. A few collinear magnetic orders are tried wherever a moment survives, and the relaxation keeps the starting symmetry unless such an order lowers it. All this is at 0 K, for perfectly ordered crystals, without zero-point energy, spin–orbit coupling, a Hubbard U or long-range dispersion forces. Here r²SCAN relaxes each crystal first and searches its magnetic orders. r²SCAN0 then relaxes it again on a coarser k-mesh, and its energy is corrected to the usual mesh by the change that r²SCAN shows between the two. In HSE06, where we tested it, that leaves an error of about 2 meV per atom in an insulator, and up to 20 in a metal. Where both functionals give a crystal no moments and a gap of over 0.15 eV, and r²SCAN shows that the coarser mesh displaces its structure, that is corrected in the same way."}, "caution": "Some of these results are doubtful; see the notes after them.", "structure": {"cell": {"a": 6.137}, "sites": [["Hg", "4a", 0, 0, 0], ["Se", "4c", 0.25, 0.25, 0.25]], "relaxed_in": "r²SCAN0", "starting_structure": "a measured one from the Crystallography Open Database", "before_relaxation": {"space_group": "F-43m", "cell": {"a": 6.072}, "sites": [["Hg", "4a", 0, 0, 0], ["Se", "4c", 0.25, 0.25, 0.25]]}}, "values": {"volume_Å3_per_atom": 28.9, "density_g_per_cm3": 8.03, "formation_energy_eV_per_atom": -0.349, "band_gap_eV": 0.53, "least_direct_gap_eV": 0.53, "magnetic_order": "none"}, "measured": ["Measured at an unlisted temperature: a = 6.084 Å (Earley, American Mineralogist 35, 337, 1950; COD 9000047). The relaxed volume is 2.6% larger.", "The calculation began from the structure of COD 1538962 (Inorganic Materials (USSR) 25, 198, 1989)."], "notes_on_the_results": {"notes": ["Relaxed HgSe: space group F-43m, 2 atoms in the primitive cell, 28.90 Å³ per atom, 8.03 g/cm³", "Neighbours: Hg has 4 Se at 2.66 Å [HgSe₄ tetrahedron]. Se has 4 Hg at 2.66 Å.", "Formation energy: −0.349 eV per atom, from bcc Hg (space group Im-3m; r²SCAN0 puts this form 18 meV per atom lower than α-Hg) and trigonal Se (space group P3_121).", "Magnetism: no moments. No lower state with moments came from a search in r²SCAN.", "r²SCAN had relaxed the crystal to 29.55 Å³ per atom.", "Band gap (r²SCAN0): 0.53 eV, direct, at Γ. On this structure r²SCAN has no gap. r²SCAN0 is meant for wide gaps. In our tests, those that it put under 5 eV were 0.8 eV too wide on average."], "on_the_method": {"caveats": ["On this structure r²SCAN has no gap. r²SCAN0 is meant for wide gaps. In our tests, those that it put under 5 eV were 0.8 eV too wide on average."]}}, "run_times": {"this_calculation": ["r²SCAN single point, 6 runs (2 atoms): from 2 s (9×9×9 k-mesh) to 12 s (1,024 k-points, spin-polarised, light settings) on 4 vCPUs (Intel Xeon), summing to 32 s.", "r²SCAN relaxation, 2 runs (2 atoms): 24 s (15×15×15 k-mesh, 3 steps) and 27 s (12×12×12 k-mesh, 4 steps) on 4 vCPUs (Intel Xeon).", "r²SCAN0 relaxation (2 atoms, 9×9×9 k-mesh, 4 steps): 73 s on 16 vCPUs (Intel Xeon).", "r²SCAN single point with band energies, 3 runs (2 atoms, 9×9×9 k-mesh): from 2 s (bands at 2 k-points) to 10 s (bands at 413 k-points) on 4 vCPUs (Intel Xeon), summing to 18 s.", "r²SCAN0 single point (2 atoms, 6×6×6 k-mesh): 30 s on 16 vCPUs (Intel Xeon).", "r²SCAN0 single point with band energies (2 atoms, 6×6×6 k-mesh, bands at 2 k-points): 20 s on 16 vCPUs (Intel Xeon).", "Together these used 40 vCPU-minutes."]}}